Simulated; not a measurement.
{"material": "amorphous Ge₀.₇Hf₀.₃O₂ on GaN", "family": "amorphous insulators on GaN and silicon carbide", "design": {"channel": "GaN", "host": "Ge", "guest": "Hf", "share": 0.3, "nitrogen": 0}, "what": "one periodic stack of amorphous Ge₀.₇Hf₀.₃O₂ and GaN(0001), with two interfaces", "formula": "Ga120Hf12Ge28H18N120O89", "method": "Quenched from the melt with the learned potential PET-MAD, and partly relaxed in r²SCAN with the channel's inner planes held. The barriers use this stack's line-up, HSE06 edges for the channel, and dielectric-dependent PBE0 edges for the vibrating glass. The channel is two mirrored halves, whose backs are capped with hydrogen and face each other across a gap.", "check_against_measurements": {"summary": "Barriers for holes were compared with 18 photoemission values from three groups, mostly of simple oxides on GaN. A change of insulator within one group's values was 0.63 eV off, against 1.03 eV for predicting no change, but among the metal oxides alone it was hardly better than predicting no change. Barriers for electrons failed the same check (1.6 eV off, no better than no change), and oxynitrides, the interface's own dipole and the other properties are unchecked.", "properties": {"barrier for holes": {"bar": "missed, with an error in a change of 0.63 eV, where 0.5 was allowed and predicting no change gives 1.03", "least_change_taken_as_resolved": "0.65 eV"}}, "failed": {"barrier for electrons": "an error in a change of 1.63 eV, against a bar of 0.50 and 1.60 for predicting no change"}}, "known_limit": "Against 12 measured cases on GaN and SiC, ten of this method's conduction edges were within about 0.8 eV, as often high as low. MgO's was about 3 eV too low, and that of an oxide of Al and Ti 1.5 eV too high. So a change in the barrier for electrons between insulators was no better than predicting none.", "caveats": ["By our own rule, a cell is partly crystallised if its cations' strongest Bragg peak is over half a perfect crystal's. Glassy ones have 0.15 to 0.4 of it, and some lie between.", "The hybrid's gaps of these glasses can miss those of real films by about 2 eV either way. Silica's is 9.9 eV against a measured 8.9 (Afanas'ev and Stesmans, 2000), and MgO's barriers on GaN are 2.3 eV for holes and 0.1 for electrons, against a measured 1.2 and 2.8 (Supardan and colleagues, 2019)."], "quench_ps": 14.1, "partly_crystallised": false, "strongest_bragg_peak_of_the_cations": 0.224, "barriers_ev": {"electrons": 1.479, "holes": 1.955}, "r2scan_gap_at_one_k_point_ev": 2.427, "largest_force_left_ev_angstrom": 0.081, "structure_from_learned_potential": {"lattice_angstrom": [[9.567, 5.524, 0.0], [-9.567, 5.524, 0.0], [0.0, 0.0, 48.101]], "sites_fractional": [["Ga", 0.0001, 0.4977, 0.5802], ["Ga", 0.1686, 0.8323, 0.5813], ["Ga", 0.0084, 0.0017, 0.5841], ["Ga", 0.1687, 0.3319, 0.5837], ["Ga", 0.3322, 0.6672, 0.583], ["Ga", 0.3391, 0.1714, 0.5835], ["Ga", 0.5064, 0.5034, 0.5821], ["Ga", 0.6732, 0.8325, 0.5873], ["Ga", 0.5036, 0.0031, 0.5858], ["Ga", 0.665, 0.3324, 0.5784], ["Ga", 0.8395, 0.6697, 0.5798], ["Ga", 0.835, 0.1739, 0.5871], ["N", 0.1665, 0.666, 0.5681], ["N", 0.3367, 0.0022, 0.5711], ["N", 0.1715, 0.167, 0.5696], ["N", 0.3363, 0.5007, 0.5707], ["N", 0.5059, 0.8352, 0.5725], ["N", 0.4985, 0.3347, 0.5681], ["N", 0.6715, 0.6716, 0.5694], ["N", 0.8379, 0.0043, 0.5737], ["N", 0.6676, 0.1635, 0.5695], ["N", 0.8348, 0.5007, 0.5682], ["N", 0.0052, 0.8373, 0.5685], ["N", 0.0017, 0.3311, 0.57], ["Ga", 0.1669, 0.6667, 0.5284], ["Ga", 0.3347, 0.001, 0.5299], ["Ga", 0.1673, 0.1665, 0.5295], ["Ga", 0.3332, 0.4997, 0.5298], ["Ga", 0.5017, 0.8341, 0.5308], ["Ga", 0.4986, 0.3333, 0.5283], ["Ga", 0.6667, 0.6681, 0.5292], ["Ga", 0.8337, 0.0007, 0.5312], ["Ga", 0.6669, 0.1646, 0.5294], ["Ga", 0.8339, 0.5004, 0.528], ["Ga", 0.0012, 0.8349, 0.5286], ["Ga", 0.9997, 0.3316, 0.5295], ["N", 0.0, 0.5, 0.516], ["N", 0.1667, 0.8333, 0.516], ["N", 0.0, 0.0, 0.516], ["N", 0.1667, 0.3333, 0.516], ["N", 0.3333, 0.6667, 0.516], ["N", 0.3333, 0.1667, 0.516], ["N", 0.5, 0.5, 0.516], ["N", 0.6667, 0.8333, 0.516], ["N", 0.5, 0.0, 0.516], ["N", 0.6667, 0.3333, 0.516], ["N", 0.8333, 0.6667, 0.516], ["N", 0.8333, 0.1667, 0.516], ["Ga", 0.0, 0.5, 0.4753], ["Ga", 0.1667, 0.8333, 0.4753], ["Ga", 0.0, 0.0, 0.4753], ["Ga", 0.1667, 0.3333, 0.4753], ["Ga", 0.3333, 0.6667, 0.4753], ["Ga", 0.3333, 0.1667, 0.4753], ["Ga", 0.5, 0.5, 0.4753], ["Ga", 0.6667, 0.8333, 0.4753], ["Ga", 0.5, 0.0, 0.4753], ["Ga", 0.6667, 0.3333, 0.4753], ["Ga", 0.8333, 0.6667, 0.4753], ["Ga", 0.8333, 0.1667, 0.4753], ["N", 0.1667, 0.6667, 0.462], ["N", 0.3333, 1.0, 0.462], ["N", 0.1667, 0.1667, 0.462], ["N", 0.3333, 0.5, 0.462], ["N", 0.5, 0.8333, 0.462], ["N", 0.5, 0.3333, 0.462], ["N", 0.6667, 0.6667, 0.462], ["N", 0.8333, 1.0, 0.462], ["N", 0.6667, 0.1667, 0.462], ["N", 0.8333, 0.5, 0.462], ["N", 0.0, 0.8333, 0.462], ["N", 1.0, 0.3333, 0.462], ["Ga", 0.1667, 0.6667, 0.4213], ["Ga", 0.3333, 1.0, 0.4213], ["Ga", 0.1667, 0.1667, 0.4213], ["Ga", 0.3333, 0.5, 0.4213], ["Ga", 0.5, 0.8333, 0.4213], ["Ga", 0.5, 0.3333, 0.4213], ["Ga", 0.6667, 0.6667, 0.4213], ["Ga", 0.8333, 1.0, 0.4213], ["Ga", 0.6667, 0.1667, 0.4213], ["Ga", 0.8333, 0.5, 0.4213], ["Ga", 0.0, 0.8333, 0.4213], ["Ga", 1.0, 0.3333, 0.4213], ["N", 0.0, 0.5, 0.408], ["N", 0.1667, 0.8333, 0.408], ["N", 0.0, 0.0, 0.408], ["N", 0.1667, 0.3333, 0.408], ["N", 0.3333, 0.6667, 0.408], ["N", 0.3333, 0.1667, 0.408], ["N", 0.5, 0.5, 0.408], ["N", 0.6667, 0.8333, 0.408], ["N", 0.5, 0.0, 0.408], ["N", 0.6667, 0.3333, 0.408], ["N", 0.8333, 0.6667, 0.408], ["N", 0.8333, 0.1667, 0.408], ["Ga", 0.0, 0.5, 0.3673], ["Ga", 0.1667, 0.8333, 0.3673], ["Ga", 0.0, 0.0, 0.3673], ["Ga", 0.1667, 0.3333, 0.3673], ["Ga", 0.3333, 0.6667, 0.3673], ["Ga", 0.3333, 0.1667, 0.3673], ["Ga", 0.5, 0.5, 0.3673], ["Ga", 0.6667, 0.8333, 0.3673], ["Ga", 0.5, 0.0, 0.3673], ["Ga", 0.6667, 0.3333, 0.3673], ["Ga", 0.8333, 0.6667, 0.3673], ["Ga", 0.8333, 0.1667, 0.3673], ["N", 0.1667, 0.6667, 0.354], ["N", 0.3333, 1.0, 0.354], ["N", 0.1667, 0.1667, 0.354], ["N", 0.3333, 0.5, 0.354], ["N", 0.5, 0.8333, 0.354], ["N", 0.5, 0.3333, 0.354], ["N", 0.6667, 0.6667, 0.354], ["N", 0.8333, 1.0, 0.354], ["N", 0.6667, 0.1667, 0.354], ["N", 0.8333, 0.5, 0.354], ["N", 0.0, 0.8333, 0.354], ["N", 1.0, 0.3333, 0.354], ["H", 0.3333, 1.0, 0.3328], ["H", 0.1667, 0.1667, 0.3328], ["H", 0.3333, 0.5, 0.3328], ["H", 0.5, 0.8333, 0.3328], ["H", 0.6667, 0.6667, 0.3328], ["H", 0.6667, 0.1667, 0.3328], ["H", 0.8333, 0.5, 0.3328], ["H", 0.0, 0.8333, 0.3328], ["H", 1.0, 0.3333, 0.3328], ["Ga", 0.9958, 0.4989, 0.0], ["Ga", 0.1657, 0.8387, 0.997], ["Ga", 0.9988, 0.0016, 0.0014], ["Ga", 0.1655, 0.3354, 0.0031], ["Ga", 0.3326, 0.6694, 0.0002], ["Ga", 0.3323, 0.1677, 0.9993], ["Ga", 0.4937, 0.4982, 0.9981], ["Ga", 0.6653, 0.8316, 0.9988], ["Ga", 0.5004, 0.0002, 0.0013], ["Ga", 0.6639, 0.3364, 0.0009], ["Ga", 0.8311, 0.6665, 0.0006], ["Ga", 0.8269, 0.1625, 0.0024], ["N", 0.162, 0.669, 0.0114], ["N", 0.3322, 0.0004, 0.0129], ["N", 0.1645, 0.1678, 0.0137], ["N", 0.331, 0.5017, 0.0143], ["N", 0.5005, 0.8316, 0.0137], ["N", 0.4954, 0.3339, 0.013], ["N", 0.6613, 0.6628, 0.0127], ["N", 0.8307, 0.9977, 0.014], ["N", 0.6662, 0.1717, 0.0144], ["N", 0.8341, 0.5021, 0.0136], ["N", 0.0, 0.835, 0.0135], ["N", 0.996, 0.3336, 0.0138], ["Ga", 0.1661, 0.6677, 0.053], ["Ga", 0.3328, 0.9998, 0.0534], ["Ga", 0.1667, 0.1664, 0.0542], ["Ga", 0.3343, 0.501, 0.0542], ["Ga", 0.5006, 0.8328, 0.0539], ["Ga", 0.499, 0.3337, 0.0535], ["Ga", 0.6654, 0.6659, 0.0533], ["Ga", 0.8327, 0.9988, 0.0543], ["Ga", 0.6664, 0.1676, 0.0545], ["Ga", 0.8337, 0.5005, 0.0541], ["Ga", 0.0007, 0.8333, 0.0537], ["Ga", 0.9994, 0.3338, 0.0544], ["N", 0.0, 0.5, 0.0673], ["N", 0.1667, 0.8333, 0.0673], ["N", 0.0, 0.0, 0.0673], ["N", 0.1667, 0.3333, 0.0673], ["N", 0.3333, 0.6667, 0.0673], ["N", 0.3333, 0.1667, 0.0673], ["N", 0.5, 0.5, 0.0673], ["N", 0.6667, 0.8333, 0.0673], ["N", 0.5, 0.0, 0.0673], ["N", 0.6667, 0.3333, 0.0673], ["N", 0.8333, 0.6667, 0.0673], ["N", 0.8333, 0.1667, 0.0673], ["Ga", 0.0, 0.5, 0.108], ["Ga", 0.1667, 0.8333, 0.108], ["Ga", 0.0, 0.0, 0.108], ["Ga", 0.1667, 0.3333, 0.108], ["Ga", 0.3333, 0.6667, 0.108], ["Ga", 0.3333, 0.1667, 0.108], ["Ga", 0.5, 0.5, 0.108], ["Ga", 0.6667, 0.8333, 0.108], ["Ga", 0.5, 0.0, 0.108], ["Ga", 0.6667, 0.3333, 0.108], ["Ga", 0.8333, 0.6667, 0.108], ["Ga", 0.8333, 0.1667, 0.108], ["N", 0.1667, 0.6667, 0.1213], ["N", 0.3333, 1.0, 0.1213], ["N", 0.1667, 0.1667, 0.1213], ["N", 0.3333, 0.5, 0.1213], ["N", 0.5, 0.8333, 0.1213], ["N", 0.5, 0.3333, 0.1213], ["N", 0.6667, 0.6667, 0.1213], ["N", 0.8333, 1.0, 0.1213], ["N", 0.6667, 0.1667, 0.1213], ["N", 0.8333, 0.5, 0.1213], ["N", 0.0, 0.8333, 0.1213], ["N", 1.0, 0.3333, 0.1213], ["Ga", 0.1667, 0.6667, 0.162], ["Ga", 0.3333, 1.0, 0.162], ["Ga", 0.1667, 0.1667, 0.162], ["Ga", 0.3333, 0.5, 0.162], ["Ga", 0.5, 0.8333, 0.162], ["Ga", 0.5, 0.3333, 0.162], ["Ga", 0.6667, 0.6667, 0.162], ["Ga", 0.8333, 1.0, 0.162], ["Ga", 0.6667, 0.1667, 0.162], ["Ga", 0.8333, 0.5, 0.162], ["Ga", 0.0, 0.8333, 0.162], ["Ga", 1.0, 0.3333, 0.162], ["N", 0.0, 0.5, 0.1753], ["N", 0.1667, 0.8333, 0.1753], ["N", 0.0, 0.0, 0.1753], ["N", 0.1667, 0.3333, 0.1753], ["N", 0.3333, 0.6667, 0.1753], ["N", 0.3333, 0.1667, 0.1753], ["N", 0.5, 0.5, 0.1753], ["N", 0.6667, 0.8333, 0.1753], ["N", 0.5, 0.0, 0.1753], ["N", 0.6667, 0.3333, 0.1753], ["N", 0.8333, 0.6667, 0.1753], ["N", 0.8333, 0.1667, 0.1753], ["Ga", 0.0, 0.5, 0.216], ["Ga", 0.1667, 0.8333, 0.216], ["Ga", 0.0, 0.0, 0.216], ["Ga", 0.1667, 0.3333, 0.216], ["Ga", 0.3333, 0.6667, 0.216], ["Ga", 0.3333, 0.1667, 0.216], ["Ga", 0.5, 0.5, 0.216], ["Ga", 0.6667, 0.8333, 0.216], ["Ga", 0.5, 0.0, 0.216], ["Ga", 0.6667, 0.3333, 0.216], ["Ga", 0.8333, 0.6667, 0.216], ["Ga", 0.8333, 0.1667, 0.216], ["N", 0.1667, 0.6667, 0.2293], ["N", 0.3333, 1.0, 0.2293], ["N", 0.1667, 0.1667, 0.2293], ["N", 0.3333, 0.5, 0.2293], ["N", 0.5, 0.8333, 0.2293], ["N", 0.5, 0.3333, 0.2293], ["N", 0.6667, 0.6667, 0.2293], ["N", 0.8333, 1.0, 0.2293], ["N", 0.6667, 0.1667, 0.2293], ["N", 0.8333, 0.5, 0.2293], ["N", 0.0, 0.8333, 0.2293], ["N", 1.0, 0.3333, 0.2293], ["H", 0.3333, 1.0, 0.2505], ["H", 0.1667, 0.1667, 0.2505], ["H", 0.3333, 0.5, 0.2505], ["H", 0.5, 0.8333, 0.2505], ["H", 0.6667, 0.6667, 0.2505], ["H", 0.6667, 0.1667, 0.2505], ["H", 0.8333, 0.5, 0.2505], ["H", 0.0, 0.8333, 0.2505], ["H", 1.0, 0.3333, 0.2505], ["Hf", 0.6853, 0.8822, 0.6693], ["O", 0.4706, 0.8178, 0.6643], ["Hf", 0.6517, 0.057, 0.9323], ["O", 0.1514, 0.9323, 0.666], ["O", 0.066, 0.8076, 0.7117], ["O", 0.7048, 0.1714, 0.787], ["O", 0.6665, 0.1645, 0.8459], ["O", 0.525, 0.2514, 0.8093], ["O", 0.7474, 0.2595, 0.923], ["O", 0.2528, 0.7534, 0.7019], ["O", 0.108, 0.933, 0.8547], ["O", 0.1465, 0.2908, 0.6207], ["Ge", 0.8428, 0.4773, 0.8786], ["O", 0.9019, 0.9917, 0.8602], ["O", 0.151, 0.1348, 0.8244], ["Ge", 0.3195, 0.5144, 0.948], ["Hf", 0.7084, 0.1931, 0.711], ["Ge", 0.8422, 0.823, 0.948], ["O", 0.4383, 0.3716, 0.6682], ["Ge", 0.788, 0.4151, 0.9397], ["O", 0.289, 0.6507, 0.6195], ["O", 0.6844, 0.5758, 0.7099], ["O", 0.9245, 0.6349, 0.8588], ["O", 0.1347, 0.2309, 0.8748], ["O", 0.6641, 0.3284, 0.741], ["Ge", 0.9841, 0.3024, 0.9483], ["O", 0.6935, 0.8094, 0.6259], ["Ge", 0.5387, 0.3571, 0.641], ["O", 0.5439, 0.0702, 0.7334], ["O", 0.6645, 0.3824, 0.9643], ["O", 0.8205, 0.1266, 0.7283], ["O", 0.6506, 0.837, 0.7093], ["Ge", 0.3077, 0.6977, 0.8358], ["Ge", 0.4186, 0.5921, 0.7877], ["O", 0.5452, 0.0074, 0.9659], ["O", 0.9254, 0.9264, 0.7318], ["Ge", 0.5553, 0.2397, 0.8462], ["O", 0.1504, 0.1658, 0.6722], ["O", 0.1719, 0.8692, 0.9587], ["O", 0.3869, 0.9692, 0.7891], ["Ge", 0.7755, 0.9499, 0.7328], ["O", 0.5978, 0.6566, 0.6681], ["O", 0.3559, 0.2128, 0.6232], ["O", 0.3809, 0.5858, 0.7528], ["Ge", 0.2382, 0.9127, 0.6965], ["O", 0.2739, 0.4995, 0.9133], ["O", 0.686, 0.897, 0.7641], ["Ge", 0.7062, 0.8467, 0.7968], ["O", 0.8828, 0.9063, 0.8041], ["O", 0.8959, 0.8551, 0.9141], ["O", 0.0674, 0.9989, 0.6213], ["Ge", 0.394, 0.9202, 0.8791], ["O", 0.1426, 0.7905, 0.6195], ["Ge", 0.7325, 0.5095, 0.7382], ["O", 0.4065, 0.0787, 0.8658], ["O", 0.0114, 0.2556, 0.9159], ["Hf", 0.016, 0.9815, 0.6911], ["O", 0.0213, 0.6555, 0.6605], ["Hf", 0.2337, 0.1229, 0.8688], ["Hf", 0.0309, 0.571, 0.7003], ["Ge", 0.3406, 0.6809, 0.6817], ["O", 0.671, 0.3893, 0.8658], ["O", 0.8638, 0.7004, 0.618], ["O", 0.1853, 0.283, 0.7374], ["O", 0.8464, 0.1574, 0.9639], ["Hf", 0.9855, 0.7764, 0.7523], ["O", 0.3395, 0.4223, 0.7998], ["O", 0.7046, 0.8424, 0.961], ["Ge", 0.2134, 0.8421, 0.789], ["O", 0.5904, 0.6672, 0.7996], ["O", 0.1054, 0.9141, 0.7829], ["O", 0.0042, 0.99, 0.9613], ["O", 0.8816, 0.8069, 0.664], ["Ge", 0.5218, 0.5071, 0.6927], ["O", 0.6564, 0.9343, 0.8201], ["Ge", 0.3083, 0.2255, 0.7327], ["O", 0.3478, 0.6895, 0.8015], ["Hf", 0.5334, 0.1445, 0.7697], ["O", 0.3204, 0.6575, 0.9624], ["O", 0.8652, 0.3776, 0.6859], ["O", 0.1823, 0.758, 0.8264], ["O", 0.4781, 0.9994, 0.6235], ["O", 0.5544, 0.5125, 0.6194], ["O", 0.8146, 0.2106, 0.6236], ["Ge", 0.7085, 0.654, 0.6402], ["O", 0.3754, 0.5556, 0.6995], ["Ge", 0.2579, 0.4629, 0.7299], ["O", 0.2252, 0.0607, 0.7166], ["O", 0.9189, 0.1785, 0.8201], ["Ge", 0.0169, 0.8081, 0.6422], ["O", 0.5959, 0.2409, 0.6617], ["O", 0.17, 0.0627, 0.9104], ["O", 0.716, 0.5014, 0.654], ["Ge", 0.7366, 0.1172, 0.8183], ["O", 0.1781, 0.5582, 0.6664], ["O", 0.6478, 0.3283, 0.6157], ["Hf", 0.3377, 0.2522, 0.8062], ["O", 0.2346, 0.5407, 0.8526], ["O", 0.4446, 0.3886, 0.7229], ["Ge", 0.1744, 0.018, 0.946], ["Ge", 0.1381, 0.6296, 0.6354], ["O", 0.9109, 0.569, 0.7305], ["O", 0.3676, 0.2023, 0.7657], ["Ge", 0.517, 0.0523, 0.6573], ["Hf", 0.8065, 0.3587, 0.6443], ["O", 0.1534, 0.3616, 0.9638], ["O", 0.3046, 0.1667, 0.9617], ["O", 0.4408, 0.836, 0.8542], ["O", 0.7634, 0.0022, 0.91], ["O", 0.7875, 0.6404, 0.7641], ["Hf", 0.134, 0.4073, 0.8836], ["O", 0.4818, 0.9665, 0.9092], ["O", 0.9611, 0.4175, 0.8781], ["O", 0.1239, 0.7103, 0.7651], ["O", 0.2132, 0.7911, 0.8838], ["O", 0.6641, 0.065, 0.6755], ["Ge", 0.1829, 0.1737, 0.6374], ["Ge", 0.9651, 0.0497, 0.827], ["O", 0.8744, 0.0252, 0.6807], ["O", 0.4008, 0.278, 0.8482], ["O", 0.9541, 0.4455, 0.9583], ["O", 0.8316, 0.5334, 0.9126], ["O", 0.4043, 0.0263, 0.6847], ["Hf", 0.9445, 0.0436, 0.8988], ["Ge", 0.092, 0.7725, 0.8581], ["O", 0.4509, 0.4888, 0.9606], ["O", 0.845, 0.6813, 0.9626], ["O", 0.9853, 0.4924, 0.6192], ["O", 0.1187, 0.484, 0.722]]}, "structure_after_r2scan": {"lattice_angstrom": [[9.567, 5.524, 0.0], [-9.567, 5.524, 0.0], [0.0, 0.0, 48.101]], "sites_fractional": [["Ga", 0.0005, 0.4969, 0.5801], ["Ga", 0.1688, 0.8313, 0.5814], ["Ga", 0.0086, 0.0007, 0.5842], ["Ga", 0.169, 0.3308, 0.5838], ["Ga", 0.3327, 0.666, 0.5831], ["Ga", 0.3392, 0.1705, 0.5834], ["Ga", 0.5068, 0.5025, 0.5823], ["Ga", 0.6731, 0.8312, 0.5873], ["Ga", 0.5039, 0.0021, 0.5857], ["Ga", 0.6657, 0.3317, 0.5786], ["Ga", 0.8395, 0.6688, 0.5799], ["Ga", 0.8348, 0.1725, 0.587], ["N", 0.167, 0.6654, 0.5682], ["N", 0.337, 0.0013, 0.5711], ["N", 0.1716, 0.166, 0.5696], ["N", 0.3368, 0.4996, 0.5707], ["N", 0.506, 0.8342, 0.5725], ["N", 0.4991, 0.334, 0.5682], ["N", 0.6718, 0.6708, 0.5694], ["N", 0.8382, 0.003, 0.5737], ["N", 0.6678, 0.163, 0.5695], ["N", 0.8354, 0.5002, 0.5682], ["N", 0.0056, 0.8365, 0.5686], ["N", 0.0023, 0.3304, 0.57], ["Ga", 0.167, 0.6666, 0.5284], ["Ga", 0.3346, 0.0009, 0.5299], ["Ga", 0.1673, 0.1665, 0.5295], ["Ga", 0.3333, 0.4995, 0.5298], ["Ga", 0.5017, 0.834, 0.5308], ["Ga", 0.4987, 0.3333, 0.5284], ["Ga", 0.6668, 0.668, 0.5292], ["Ga", 0.8337, 0.0006, 0.5312], ["Ga", 0.6669, 0.1645, 0.5294], ["Ga", 0.8339, 0.5004, 0.5281], ["Ga", 0.0013, 0.8348, 0.5287], ["Ga", 0.9998, 0.3315, 0.5296], ["N", 0.0, 0.5, 0.516], ["N", 0.1667, 0.8333, 0.516], ["N", 0.0, 0.0, 0.516], ["N", 0.1667, 0.3333, 0.516], ["N", 0.3333, 0.6667, 0.516], ["N", 0.3333, 0.1667, 0.516], ["N", 0.5, 0.5, 0.516], ["N", 0.6667, 0.8333, 0.516], ["N", 0.5, 0.0, 0.516], ["N", 0.6667, 0.3333, 0.516], ["N", 0.8333, 0.6667, 0.516], ["N", 0.8333, 0.1667, 0.516], ["Ga", 0.0, 0.5, 0.4753], ["Ga", 0.1667, 0.8333, 0.4753], ["Ga", 0.0, 0.0, 0.4753], ["Ga", 0.1667, 0.3333, 0.4753], ["Ga", 0.3333, 0.6667, 0.4753], ["Ga", 0.3333, 0.1667, 0.4753], ["Ga", 0.5, 0.5, 0.4753], ["Ga", 0.6667, 0.8333, 0.4753], ["Ga", 0.5, 0.0, 0.4753], ["Ga", 0.6667, 0.3333, 0.4753], ["Ga", 0.8333, 0.6667, 0.4753], ["Ga", 0.8333, 0.1667, 0.4753], ["N", 0.1667, 0.6667, 0.462], ["N", 0.3333, 1.0, 0.462], ["N", 0.1667, 0.1667, 0.462], ["N", 0.3333, 0.5, 0.462], ["N", 0.5, 0.8333, 0.462], ["N", 0.5, 0.3333, 0.462], ["N", 0.6667, 0.6667, 0.462], ["N", 0.8333, 1.0, 0.462], ["N", 0.6667, 0.1667, 0.462], ["N", 0.8333, 0.5, 0.462], ["N", 0.0, 0.8333, 0.462], ["N", 1.0, 0.3333, 0.462], ["Ga", 0.1667, 0.6667, 0.4213], ["Ga", 0.3333, 1.0, 0.4213], ["Ga", 0.1667, 0.1667, 0.4213], ["Ga", 0.3333, 0.5, 0.4213], ["Ga", 0.5, 0.8333, 0.4213], ["Ga", 0.5, 0.3333, 0.4213], ["Ga", 0.6667, 0.6667, 0.4213], ["Ga", 0.8333, 1.0, 0.4213], ["Ga", 0.6667, 0.1667, 0.4213], ["Ga", 0.8333, 0.5, 0.4213], ["Ga", 0.0, 0.8333, 0.4213], ["Ga", 1.0, 0.3333, 0.4213], ["N", 0.0, 0.5, 0.408], ["N", 0.1667, 0.8333, 0.408], ["N", 0.0, 0.0, 0.408], ["N", 0.1667, 0.3333, 0.408], ["N", 0.3333, 0.6667, 0.408], ["N", 0.3333, 0.1667, 0.408], ["N", 0.5, 0.5, 0.408], ["N", 0.6667, 0.8333, 0.408], ["N", 0.5, 0.0, 0.408], ["N", 0.6667, 0.3333, 0.408], ["N", 0.8333, 0.6667, 0.408], ["N", 0.8333, 0.1667, 0.408], ["Ga", 0.0, 0.5, 0.3673], ["Ga", 0.1667, 0.8333, 0.3673], ["Ga", 0.0, 0.0, 0.3673], ["Ga", 0.1667, 0.3333, 0.3673], ["Ga", 0.3333, 0.6667, 0.3673], ["Ga", 0.3333, 0.1667, 0.3673], ["Ga", 0.5, 0.5, 0.3673], ["Ga", 0.6667, 0.8333, 0.3673], ["Ga", 0.5, 0.0, 0.3673], ["Ga", 0.6667, 0.3333, 0.3673], ["Ga", 0.8333, 0.6667, 0.3673], ["Ga", 0.8333, 0.1667, 0.3673], ["N", 0.1667, 0.6667, 0.354], ["N", 0.3333, 1.0, 0.354], ["N", 0.1667, 0.1667, 0.354], ["N", 0.3333, 0.5, 0.354], ["N", 0.5, 0.8333, 0.354], ["N", 0.5, 0.3333, 0.354], ["N", 0.6667, 0.6667, 0.354], ["N", 0.8333, 1.0, 0.354], ["N", 0.6667, 0.1667, 0.354], ["N", 0.8333, 0.5, 0.354], ["N", 0.0, 0.8333, 0.354], ["N", 1.0, 0.3333, 0.354], ["H", 0.3333, 1.0, 0.3328], ["H", 0.1667, 0.1667, 0.3328], ["H", 0.3333, 0.5, 0.3328], ["H", 0.5, 0.8333, 0.3328], ["H", 0.6667, 0.6667, 0.3328], ["H", 0.6667, 0.1667, 0.3328], ["H", 0.8333, 0.5, 0.3328], ["H", 0.0, 0.8333, 0.3328], ["H", 1.0, 0.3333, 0.3328], ["Ga", 0.9946, 0.4981, 0.0], ["Ga", 0.1648, 0.838, 0.9972], ["Ga", 0.9977, 0.0008, 0.0013], ["Ga", 0.1649, 0.3352, 0.0031], ["Ga", 0.3318, 0.6691, 0.0], ["Ga", 0.3312, 0.1668, 0.9992], ["Ga", 0.4933, 0.4981, 0.9981], ["Ga", 0.6644, 0.8312, 0.999], ["Ga", 0.4994, 0.0, 0.0013], ["Ga", 0.6628, 0.3359, 0.0009], ["Ga", 0.8303, 0.6662, 0.0006], ["Ga", 0.8261, 0.1618, 0.0025], ["N", 0.1612, 0.6682, 0.0114], ["N", 0.3313, 0.0, 0.013], ["N", 0.1636, 0.1674, 0.0136], ["N", 0.3305, 0.5015, 0.0142], ["N", 0.4997, 0.8314, 0.0136], ["N", 0.4945, 0.3336, 0.0129], ["N", 0.6607, 0.6625, 0.0128], ["N", 0.8303, 0.9973, 0.014], ["N", 0.6657, 0.1714, 0.0144], ["N", 0.8333, 0.5016, 0.0136], ["N", 0.9992, 0.8347, 0.0135], ["N", 0.9954, 0.3334, 0.0138], ["Ga", 0.166, 0.6676, 0.0531], ["Ga", 0.3327, 0.9998, 0.0535], ["Ga", 0.1666, 0.1663, 0.0542], ["Ga", 0.3343, 0.501, 0.0542], ["Ga", 0.5005, 0.8328, 0.0539], ["Ga", 0.4988, 0.3336, 0.0535], ["Ga", 0.6653, 0.6658, 0.0534], ["Ga", 0.8327, 0.9988, 0.0543], ["Ga", 0.6662, 0.1676, 0.0544], ["Ga", 0.8336, 0.5005, 0.0541], ["Ga", 0.0005, 0.8333, 0.0537], ["Ga", 0.9993, 0.3338, 0.0544], ["N", 0.0, 0.5, 0.0673], ["N", 0.1667, 0.8333, 0.0673], ["N", 0.0, 0.0, 0.0673], ["N", 0.1667, 0.3333, 0.0673], ["N", 0.3333, 0.6667, 0.0673], ["N", 0.3333, 0.1667, 0.0673], ["N", 0.5, 0.5, 0.0673], ["N", 0.6667, 0.8333, 0.0673], ["N", 0.5, 0.0, 0.0673], ["N", 0.6667, 0.3333, 0.0673], ["N", 0.8333, 0.6667, 0.0673], ["N", 0.8333, 0.1667, 0.0673], ["Ga", 0.0, 0.5, 0.108], ["Ga", 0.1667, 0.8333, 0.108], ["Ga", 0.0, 0.0, 0.108], ["Ga", 0.1667, 0.3333, 0.108], ["Ga", 0.3333, 0.6667, 0.108], ["Ga", 0.3333, 0.1667, 0.108], ["Ga", 0.5, 0.5, 0.108], ["Ga", 0.6667, 0.8333, 0.108], ["Ga", 0.5, 0.0, 0.108], ["Ga", 0.6667, 0.3333, 0.108], ["Ga", 0.8333, 0.6667, 0.108], ["Ga", 0.8333, 0.1667, 0.108], ["N", 0.1667, 0.6667, 0.1213], ["N", 0.3333, 1.0, 0.1213], ["N", 0.1667, 0.1667, 0.1213], ["N", 0.3333, 0.5, 0.1213], ["N", 0.5, 0.8333, 0.1213], ["N", 0.5, 0.3333, 0.1213], ["N", 0.6667, 0.6667, 0.1213], ["N", 0.8333, 1.0, 0.1213], ["N", 0.6667, 0.1667, 0.1213], ["N", 0.8333, 0.5, 0.1213], ["N", 0.0, 0.8333, 0.1213], ["N", 1.0, 0.3333, 0.1213], ["Ga", 0.1667, 0.6667, 0.162], ["Ga", 0.3333, 1.0, 0.162], ["Ga", 0.1667, 0.1667, 0.162], ["Ga", 0.3333, 0.5, 0.162], ["Ga", 0.5, 0.8333, 0.162], ["Ga", 0.5, 0.3333, 0.162], ["Ga", 0.6667, 0.6667, 0.162], ["Ga", 0.8333, 1.0, 0.162], ["Ga", 0.6667, 0.1667, 0.162], ["Ga", 0.8333, 0.5, 0.162], ["Ga", 0.0, 0.8333, 0.162], ["Ga", 1.0, 0.3333, 0.162], ["N", 0.0, 0.5, 0.1753], ["N", 0.1667, 0.8333, 0.1753], ["N", 0.0, 0.0, 0.1753], ["N", 0.1667, 0.3333, 0.1753], ["N", 0.3333, 0.6667, 0.1753], ["N", 0.3333, 0.1667, 0.1753], ["N", 0.5, 0.5, 0.1753], ["N", 0.6667, 0.8333, 0.1753], ["N", 0.5, 0.0, 0.1753], ["N", 0.6667, 0.3333, 0.1753], ["N", 0.8333, 0.6667, 0.1753], ["N", 0.8333, 0.1667, 0.1753], ["Ga", 0.0, 0.5, 0.216], ["Ga", 0.1667, 0.8333, 0.216], ["Ga", 0.0, 0.0, 0.216], ["Ga", 0.1667, 0.3333, 0.216], ["Ga", 0.3333, 0.6667, 0.216], ["Ga", 0.3333, 0.1667, 0.216], ["Ga", 0.5, 0.5, 0.216], ["Ga", 0.6667, 0.8333, 0.216], ["Ga", 0.5, 0.0, 0.216], ["Ga", 0.6667, 0.3333, 0.216], ["Ga", 0.8333, 0.6667, 0.216], ["Ga", 0.8333, 0.1667, 0.216], ["N", 0.1667, 0.6667, 0.2293], ["N", 0.3333, 1.0, 0.2293], ["N", 0.1667, 0.1667, 0.2293], ["N", 0.3333, 0.5, 0.2293], ["N", 0.5, 0.8333, 0.2293], ["N", 0.5, 0.3333, 0.2293], ["N", 0.6667, 0.6667, 0.2293], ["N", 0.8333, 1.0, 0.2293], ["N", 0.6667, 0.1667, 0.2293], ["N", 0.8333, 0.5, 0.2293], ["N", 0.0, 0.8333, 0.2293], ["N", 1.0, 0.3333, 0.2293], ["H", 0.3333, 1.0, 0.2505], ["H", 0.1667, 0.1667, 0.2505], ["H", 0.3333, 0.5, 0.2505], ["H", 0.5, 0.8333, 0.2505], ["H", 0.6667, 0.6667, 0.2505], ["H", 0.6667, 0.1667, 0.2505], ["H", 0.8333, 0.5, 0.2505], ["H", 0.0, 0.8333, 0.2505], ["H", 1.0, 0.3333, 0.2505], ["Hf", 0.6817, 0.8779, 0.6692], ["O", 0.468, 0.8128, 0.6643], ["Hf", 0.6461, 0.0517, 0.9321], ["O", 0.1495, 0.9263, 0.666], ["O", 0.0637, 0.7973, 0.7117], ["O", 0.6986, 0.1584, 0.7867], ["O", 0.6571, 0.1489, 0.8457], ["O", 0.5172, 0.2377, 0.8092], ["O", 0.7391, 0.2536, 0.9228], ["O", 0.2535, 0.75, 0.702], ["O", 0.1039, 0.9228, 0.8551], ["O", 0.1497, 0.2902, 0.6209], ["Ge", 0.8372, 0.4678, 0.8782], ["O", 0.8989, 0.9835, 0.8606], ["O", 0.1447, 0.1246, 0.8248], ["Ge", 0.3184, 0.5129, 0.9478], ["Hf", 0.7083, 0.189, 0.7111], ["Ge", 0.8379, 0.8205, 0.948], ["O", 0.438, 0.3683, 0.6679], ["Ge", 0.7835, 0.4106, 0.9394], ["O", 0.2878, 0.6459, 0.6194], ["O", 0.6809, 0.5701, 0.7105], ["O", 0.9191, 0.6238, 0.858], ["O", 0.1307, 0.2247, 0.8751], ["O", 0.663, 0.3235, 0.7421], ["Ge", 0.9822, 0.3, 0.9485], ["O", 0.6922, 0.8064, 0.6259], ["Ge", 0.5404, 0.3557, 0.6409], ["O", 0.5412, 0.0651, 0.7329], ["O", 0.6622, 0.3804, 0.9643], ["O", 0.8177, 0.1198, 0.7285], ["O", 0.648, 0.8326, 0.7092], ["Ge", 0.3031, 0.6895, 0.8355], ["Ge", 0.4129, 0.58, 0.7878], ["O", 0.5402, 0.0091, 0.9657], ["O", 0.9234, 0.9212, 0.7313], ["Ge", 0.5483, 0.2268, 0.8461], ["O", 0.1499, 0.1608, 0.6721], ["O", 0.1681, 0.8652, 0.959], ["O", 0.3832, 0.9589, 0.7881], ["Ge", 0.7727, 0.9433, 0.7328], ["O", 0.5973, 0.6531, 0.6684], ["O", 0.3572, 0.2106, 0.6232], ["O", 0.377, 0.574, 0.7528], ["Ge", 0.2365, 0.9081, 0.6966], ["O", 0.272, 0.4959, 0.9132], ["O", 0.6856, 0.8861, 0.7642], ["Ge", 0.7025, 0.833, 0.7969], ["O", 0.878, 0.8913, 0.8051], ["O", 0.8913, 0.8496, 0.9142], ["O", 0.0678, 0.9968, 0.6213], ["Ge", 0.3879, 0.9095, 0.8791], ["O", 0.1417, 0.7861, 0.6194], ["Ge", 0.7283, 0.5037, 0.7388], ["O", 0.4003, 0.0686, 0.8663], ["O", 0.0091, 0.2519, 0.9162], ["Hf", 0.0128, 0.9767, 0.6905], ["O", 0.0197, 0.6504, 0.6604], ["Hf", 0.2278, 0.1144, 0.8686], ["Hf", 0.0287, 0.5697, 0.7006], ["Ge", 0.3391, 0.6759, 0.6819], ["O", 0.6661, 0.3775, 0.8652], ["O", 0.8635, 0.698, 0.618], ["O", 0.1818, 0.2757, 0.736], ["O", 0.844, 0.1554, 0.964], ["Hf", 0.9816, 0.7709, 0.752], ["O", 0.3325, 0.4099, 0.7999], ["O", 0.7015, 0.8413, 0.9612], ["Ge", 0.2093, 0.8333, 0.7885], ["O", 0.5847, 0.6538, 0.7995], ["O", 0.1054, 0.9098, 0.782], ["O", 0.0012, 0.9877, 0.9611], ["O", 0.8805, 0.8014, 0.6639], ["Ge", 0.5199, 0.5022, 0.6928], ["O", 0.6498, 0.9198, 0.8198], ["Ge", 0.3054, 0.2183, 0.7322], ["O", 0.3437, 0.6791, 0.8014], ["Hf", 0.5298, 0.1368, 0.7693], ["O", 0.3201, 0.6564, 0.9622], ["O", 0.8632, 0.374, 0.6863], ["O", 0.1783, 0.7502, 0.8261], ["O", 0.4802, 0.9966, 0.6235], ["O", 0.5561, 0.5104, 0.6194], ["O", 0.8155, 0.2074, 0.6236], ["Ge", 0.7088, 0.6518, 0.6405], ["O", 0.3732, 0.5496, 0.6997], ["Ge", 0.2532, 0.4561, 0.7296], ["O", 0.2208, 0.0518, 0.7168], ["O", 0.9104, 0.1646, 0.8197], ["Ge", 0.0161, 0.8027, 0.6422], ["O", 0.595, 0.2385, 0.6616], ["O", 0.1655, 0.0558, 0.9105], ["O", 0.716, 0.4994, 0.6544], ["Ge", 0.7279, 0.1026, 0.818], ["O", 0.1768, 0.5542, 0.6665], ["O", 0.651, 0.3275, 0.6158], ["Hf", 0.3307, 0.2398, 0.806], ["O", 0.2302, 0.5331, 0.8525], ["O", 0.444, 0.3787, 0.7225], ["Ge", 0.1714, 0.0137, 0.946], ["Ge", 0.1379, 0.6255, 0.6355], ["O", 0.9057, 0.5619, 0.7308], ["O", 0.3622, 0.1939, 0.7654], ["Ge", 0.5159, 0.051, 0.6573], ["Hf", 0.8081, 0.3556, 0.6445], ["O", 0.1519, 0.3611, 0.9639], ["O", 0.3015, 0.1628, 0.9617], ["O", 0.4359, 0.8277, 0.8539], ["O", 0.7624, 0.9999, 0.9106], ["O", 0.7849, 0.6363, 0.7644], ["Hf", 0.1311, 0.4011, 0.8836], ["O", 0.4766, 0.9538, 0.9092], ["O", 0.9576, 0.4106, 0.8785], ["O", 0.1169, 0.6999, 0.7652], ["O", 0.2073, 0.7786, 0.8835], ["O", 0.6624, 0.0618, 0.6755], ["Ge", 0.1844, 0.1715, 0.6374], ["Ge", 0.9589, 0.0384, 0.8272], ["O", 0.8718, 0.0203, 0.6803], ["O", 0.395, 0.2667, 0.8479], ["O", 0.9498, 0.4417, 0.9579], ["O", 0.8264, 0.5271, 0.9119], ["O", 0.4018, 0.0227, 0.6844], ["Hf", 0.9415, 0.0391, 0.899], ["Ge", 0.0867, 0.7619, 0.8578], ["O", 0.4504, 0.4879, 0.9605], ["O", 0.8409, 0.6789, 0.9627], ["O", 0.9848, 0.4888, 0.6191], ["O", 0.1165, 0.4815, 0.7223]]}, "definitions": "The barrier for holes is the channel's valence edge less the insulator's, and that for electrons is the insulator's conduction edge less the channel's. By our own rule, the glass's valence edge passes over one filled level for every 20 anions, which in oxides usually puts it 0.2 to 0.7 eV under the highest, and with nitrogen can put it further. Its conduction edge passes over up to as many empty levels that are spread over fewer than ten atoms.", "run_times": ["r²SCAN and HSE06 on the channel's crystal (4 atoms): 11 s on 16 vCPUs (Intel Xeon).", "melt, quench and vibrations of the glass with PET-MAD, 6 runs (111 atoms): 2,242 to 2,909 s each on 4 vCPUs (AMD EPYC).", "r²SCAN relaxation of the glass in the DFT code, 6 runs (111 atoms): 162 to 898 s each on 16 vCPUs (AMD EPYC).", "levels of the glass in the DFT code, once with HSE06 and twice with dielectric-dependent PBE0, 6 runs (111 atoms): 508 to 974 s each on 16 vCPUs (AMD EPYC).", "melt and quench of the insulator on the channel with PET-MAD, 10 runs (297 atoms): 1,181 to 2,444 s each on 16 vCPUs (AMD EPYC, Intel Xeon).", "r²SCAN relaxation of the stack in the DFT code, 10 runs (387 atoms): 442 to 1,421 s each on 16 vCPUs (AMD EPYC, Intel Xeon)."]}